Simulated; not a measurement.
{"formula": "Ag6Al", "space_group": "C2/m", "property": "optical response and colour of a metal", "method": {"name": "r²SCAN", "program": "dft", "known_error": "In our tests on 21 metals, its reflectance near 633 nm missed the measured one by 4 percentage points in the median, but by 19 to 28 in copper, TiN and AuAl₂, and in an earlier test by 38 in VN."}, "notes": ["The spectrum is that of independent particles, without local fields or spin–orbit coupling. The free electrons' damping isn't calculated, but taken as 0.1 eV. The transitions between bands are smeared by 0.1 eV, and their lifetimes, which would smooth peaks and dips, are left out.", "A reflectance is a flat surface's at normal incidence, and the colour is that of its mirror reflection in daylight. They and ε are means over polarisations. The film is free-standing and has that mean ε, and the sunlight is AM1.5G. The sphere is far smaller than the wavelength, and a value for a range is a mean over photon energy.", "r²SCAN puts the filled d bands of Ag too high, so any transitions from them begin too low, in a true metal by some tenths of an eV.", "The lowest plasmon is taken as the first energy at which ε₁ rises through zero with an ε₂ under 2, or under 5 if that zero is sharp."], "values": {"unscreened_plasma_energy_of_free_electrons_eV": 8.04, "least_unscreened_plasma_energy_over_polarisations_eV": 7.38, "polarisation_of_plasmon_and_onset": "in the direction in which the crystal conducts best", "lowest_plasmon_eV": null, "interband_onset_eV": null, "reflectance_percent": {"450 nm": 61, "550 nm": 87, "633 nm": 91, "650 nm": 92}, "permittivity_at_633_nm": {"ε1": -18, "ε2": 3.6}, "interband_ε2": {"0.5 eV": 89, "0.75 eV": 31, "1 eV": 18, "1.25 eV": 9.0, "1.5 eV": 5.5, "2 eV": 2.6, "3 eV": 4.9, "5 eV": 3.7}, "plasmonic_quality_−ε1/ε2_at_633_nm": 4.9, "colour_CIELAB": {"L*": 94, "a*": -2, "b*": 19, "C*": 19}, "sunlight_absorbed_by_an_opaque_piece_percent": 14, "daylight_through_a_10_nm_film_percent": 52, "width_of_hyperbolic_range_eV": 0.0, "absorption_of_a_small_sphere_in_water_um2_per_um3": {"400 to 700 nm": 32, "700 to 1350 nm": 0.95}, "mean_interband_ε2_from_800_to_2500_nm": 25}, "structure": {"cell": {"a": 9.071, "b": 4.123, "c": 6.4, "beta": 97.86}, "sites": [["Ag", "4i", 0.1433, 0, 0.421], ["Ag", "4i", 0.2819, 0, 0.8599], ["Ag", "4i", 0.4333, 0, 0.2816], ["Al", "2a", 0, 0, 0]], "relaxed_in": "r²SCAN", "starting_structure": "a calculated one from the Alexandria database"}, "ground_state": {"method": "r²SCAN", "program": "dft", "energy_above_hull_meV_per_atom": 27, "magnetic_order": "none"}, "notes_on_the_results": {"notes": ["The free electrons' plasma energy is 8.04 eV (8.4 at 22° from a, 8.3 along b and 7.4 at 14° from c). The plasmon is given for light polarised in the direction in which the crystal conducts best. That polarisation's ε₁ first rises through zero at 6.91 eV, but with an ε₂ of 2.4 that is too damped to count as a plasmon. With such a loss a zero counts only if its width is under a fifth of its energy, and this one's width is more than that energy. That polarisation has no plasmon up to 22 eV.", "Up to 8 eV, the mean ε₂ of the transitions between bands has a local peak of 5.1 at 4.0 eV. For light polarised in the direction in which the crystal conducts best, the ε₂ of the transitions between bands is already over 1 at 0.3 eV, the lowest energy that is looked at, so no onset is given.", "At 633 nm, depending on the polarisation, the reflectance runs from 90 to 92%, a contrast of 2 points.", "The absorption of a small sphere of it in water has no strong, clear peak between 0.5 and 5 eV, but rises to 114 μm² per μm³ by 5 eV. The sphere's plasmon needs ε₁ near −3.5 and a small ε₂.", "From 6.89 eV to 7.26 eV, ε₁ is negative for one polarisation and positive for another. But to count as hyperbolic it has to be larger in size than ε₂ in both, and no such range is 0.05 eV wide. Within that stretch it comes nearest at 6.97 eV, where ε is −0.09 + 2.5i along b and 0.08 + 2.3i at 35° from a."]}, "run_times": {"this_property": ["r²SCAN single point with independent-particle optics (7 atoms, 576 k-points, 96 bands, k·p interpolation between the k-points): 3.3 min on 4 vCPUs (Intel Xeon)."]}}